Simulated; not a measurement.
{"formula": "CePt2B", "space_group": "P6_222", "property": "surface energy and work function", "of": {"face": "(1 0 -1 0)", "terminations": ["2 Pt, with CeB at 0.73 Å beneath it as cut", "Pt, with Ce2B2 at 0.92 Å beneath it as cut"]}, "method": {"name": "r²SCAN on a slab", "program": "dft", "known_error": "In our r²SCAN tests on four faces of Fe and Ni, work functions were 0.25 to 1.0 eV too low, and Fe's mean surface energy matched measurement; other magnets' are untested."}, "notes": ["Its f electrons can settle in other orbitals than the crystal's, which isn't checked directly. In our tests that moved a metal's surface energy by about 0.1 J/m², and made an oxide's far too high.", "The surface stress is rough: in our test on one face of a metal, it went from 0.8 to 1.9 N/m with the mesh and the thickness.", "The moments are sizes, for each element's outermost atoms, however deep those lie. Each is within a sphere whose radius is about 0.4 of its atom's shortest bond, so a change in that bond at the face changes the value by that alone.", "The slab's two sides differ, so its energy and stress are their means, and any pair of numbers is in the order of the terminations.", "The slab is bare and stoichiometric. A learned potential (PET-OMat) chose its cut and starting positions, from which r²SCAN relaxed it, with its middle held. A reconstruction may have been missed, and no other thickness was tried.", "The values leave out spin–orbit coupling.", "The remaining notes are on the crystal's structure and ground state.", "r²SCAN leaves the 4f electron of trivalent Ce at the Fermi level, which can make an insulator a metal. A partly filled 4f shell has several states in r²SCAN, and a calculation can end in one that is up to 0.1 eV per atom above the lowest.", "r²SCAN can give a metal moments that are too large, or that the real one lacks, and can choose the wrong order."], "caution": "Some of these results are doubtful; see the notes after them.", "structure": {"cell": {"a": 5.481, "c": 7.972}, "sites": [["Ce", "3c", 0.5, 0, 0], ["Pt", "6i", 0.1533, 0.3066, 0], ["B", "3d", 0.5, 0, 0.5]], "relaxed_in": "r²SCAN", "starting_structure": "a measured one from the Crystallography Open Database", "slab": {"atoms": 36, "thickness_A": 14.2, "surface_cell": {"a": 5.48, "b": 7.97, "gamma": 90.0}}}, "values": {"mean_surface_energy_J_per_m2": 1.58, "work_function_eV": [3.98, 3.1], "mean_tensile_surface_stress_averaged_over_directions_N_per_m": 1.0, "outer_atoms_move_out_from_slab_middle_A": [{"Pt": -0.41}, {"Pt": -0.36}], "moment_within_spheres_of_topmost_atoms_μB": [{"Ce": 0.93}, {"Ce": 1.05}], "their_moment_within_spheres_in_the_crystal_μB": [{"Ce": 0.92}, {"Ce": 0.92}]}, "ground_state": {"method": "r²SCAN", "program": "dft", "energy_above_hull_meV_per_atom": 0, "magnetic_order": "ferromagnetic", "kind_of_order_is_decided_in_this_method": false}, "notes_on_the_results": {"notes": ["Those differ slightly, which adds to the error of any difference between the runs, and can by itself fail a check.", "The slab was started in the crystal's magnetic order, and no other was tried, but the spins of some Ce atoms near a face turned over.", "The cut breaks 25.2 Ce–Pt (3.10 to 3.29 Å), 9.2 Ce–B (3.05 Å), 4.6 Ce–Ce (3.82 Å), 4.6 Pt–B (2.12 Å) and 2.3 Pt–Pt (2.91 Å) bonds per nm², for the two new faces together.", "Another cut of this face gives 1.49 J/m², as the mean of its two sides.", "Another cut of this face, which the learned potential puts about as low or lower, wasn't calculated to the end or failed a check.", "The remaining notes are on the crystal's structure and ground state.", "The magnetic order is undecided, since the lowest states are too close to rank with confidence.", "The magnetic order is in doubt, since the runs that ranked the orders may have filled the orbitals differently.", "Spin–orbit coupling takes the ground state's density of states at the Fermi level from 0.36 to 0.04 per eV per atom."]}, "run_times": {"this_property": ["The learned potential PET-OMat, first guess at the structure, which DFT may not use (12 atoms): 8 s on 4 vCPUs (Intel Xeon).", "The learned potential PET-OMat, screening and relaxations of candidate slabs, 4 runs (at most 96 atoms): from 57 s (1 face) to 4.3 min (13 faces) on 16 vCPUs, summing to 9.1 min.", "r²SCAN relaxation in a fixed cell, 2 runs (36 atoms, spin-polarised, cell with vacuum): 5.5 min (28 k-points, 8 steps) and 6.5 min (35 k-points, 5 steps) on 16 vCPUs (AMD EPYC).", "r²SCAN single point, 3 runs (spin-polarised): from 11 s (12 atoms, 960 k-points) to 18 s (36 atoms, 60 k-points, cell with vacuum) on one H100 GPU, summing to 41 s.", "r²SCAN single point, 2 runs (spin-polarised): 36 s (12 atoms, 900 k-points) and 5.5 min (36 atoms, 70 k-points, cell with vacuum) on 16 vCPUs (AMD EPYC).", "r²SCAN single point (12 atoms, 980 k-points, spin-polarised): 10 min on 4 vCPUs (Intel Xeon 6975P-C).", "r²SCAN relaxation in a fixed cell, with its SCF unconverged, 5 runs (spin-polarised, cell with vacuum): from 29 min (36 atoms, 35 k-points) to 3.4 h (72 atoms, 20 k-points) on 16 vCPUs, summing to 8.8 h.", "r²SCAN relaxation in a fixed cell, with its SCF unconverged (72 atoms, 14 k-points, spin-polarised, cell with vacuum): 7.1 min on one H100 GPU.", "r²SCAN relaxation in a fixed cell, out of memory, 2 runs (72 atoms, spin-polarised, cell with vacuum): 2 s (20 k-points) and 3 s (14 k-points) on 32 vCPUs (AMD EPYC).", "r²SCAN relaxation in a fixed cell (24 atoms, 49 k-points, spin-polarised, cell with vacuum, 5 steps): 14 min on 16 vCPUs (AMD EPYC).", "r²SCAN relaxation in a fixed cell (48 atoms, 28 k-points, spin-polarised, cell with vacuum, 5 steps): 12 min on one H100 GPU.", "r²SCAN relaxation in a fixed cell (36 atoms, 35 k-points, spin-polarised, cell with vacuum, 5 steps): 2.8 h on 32 vCPUs (Intel Xeon).", "r²SCAN single point, with its SCF unconverged, 2 runs (spin-polarised, cell with vacuum): 23 min (24 atoms, 100 k-points) and 1.7 h (36 atoms, 70 k-points) on 16 vCPUs (AMD EPYC).", "r²SCAN single point, 2 runs (spin-polarised, cell with vacuum): 42 min (24 atoms, 100 k-points) and 2.3 h (36 atoms, 70 k-points) on 32 vCPUs (Intel Xeon).", "r²SCAN single point (48 atoms, 60 k-points, spin-polarised, cell with vacuum): 8.0 min on one H100 GPU.", "Together these used 371 vCPU-hours and 28 min of an H100.", "These runs were for 7 cuts of its faces together."]}}